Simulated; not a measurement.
{"formula": "BaYB12", "space_group": "P4/mmm", "property": "orbital make-up of the electronic states", "method": {"name": "r²SCAN, with Löwdin's projections of the states", "program": "our DFT code", "known_error": "In our tests on 61 crystals, our DFT code and VASP agreed within 0.05 eV on a centre and 1 point on a share nine times in ten, but another choice of orbitals often changes a share by 10 to 60% of itself, and typically moves a centre by 0.1 eV, or by 0.3 for an early metal's d and 0.7 for a metal's p."}, "notes": ["Our DFT code projects the states on free atoms' orbitals, made orthogonal by Löwdin's method, and our own script averages over energy, so counts and shares are approximate.", "A shell's centre is the mean energy of the middle 80% of its filled states, over all its element's atoms, and its marks are the means around their 10% and 90% points. Its count includes its share of the bonds, so a formally empty shell has one too.", "Energies are from the Fermi level, and states are counted down to −17 eV. A shell may have gaps between its marks, so its centre is a mean and needn't be a level. Weight in a distant band can pull a mark far out, and the centre too.", "Densities of states are of both spins, and are converged to about 5%, except beside narrow peaks and in dips. Those at the Fermi level are averaged over about 0.1 eV, so beside a steep edge they take in its tail.", "The rest of the states lies in shells that aren't named, such as most elements' outer s, or in no orbital, as between the atoms. Most metals' empty p shells aren't projected on, so their neighbours' counts and shares take in part of that weight.", "The empty d shell of Ba is projected on for the shares, and not for the counts.", "The d shells of Ba and Y are wide enough to take in part of the neighbours' states, so their weight in the filled states and at the Fermi level can be too high.", "These states are calculated without spin–orbit coupling, which would split Ba 5p."], "values": {"filled_shells": {"Ba 5p": {"electrons_per_atom": 5.9, "centre_eV": -13.16, "lower_mark_eV": -13.8, "upper_mark_eV": -8.7}, "Y 4d": {"electrons_per_atom": 1.6, "centre_eV": -4.35, "lower_mark_eV": -9.9, "upper_mark_eV": -0.5}, "B 2p": {"electrons_per_atom": 2.5, "centre_eV": -5.55, "lower_mark_eV": -12.2, "upper_mark_eV": -2.5}}, "states_at_the_fermi_level_per_eV_per_atom": 0.07, "mean_states_per_eV_per_atom_in_ranges_from_the_fermi_level": {"−1.5 to 0 eV": 0.052, "−0.3 to 0 eV": 0.065, "0 to 0.3 eV": 0.078, "0 to 1.5 eV": 0.11}, "shares_at_the_fermi_level_percent": {"B 2p": 48, "Y 4d": 37, "Ba 5d": 11, "the rest": 4}, "states_at_the_fermi_level_per_eV_per_atom_of_its_element": {"Ba 5d": 0.11, "Y 4d": 0.37, "B 2p": 0.04}}, "structure": {"cell": {"a": 4.171, "c": 8.353}, "sites": [["Ba", "1a", 0, 0, 0], ["Y", "1b", 0, 0, 0.5], ["B", "2h", 0.5, 0.5, 0.1048], ["B", "2h", 0.5, 0.5, 0.4023], ["B", "8t", 0.2015, 0.5, 0.2564]], "relaxed_in": "r²SCAN", "starting_structure": "a calculated one, made by putting other elements into a structure from the Materials Project or the Crystallography Open Database and relaxing it with the learned potential PET-OMat"}, "ground_state": {"method": "r²SCAN", "program": "our DFT code", "energy_above_hull_meV_per_atom": 0, "magnetic_order": "none"}, "notes_on_the_results": {"notes": ["Within 1.5 eV of the Fermi level the density of states, per eV and atom and averaged over about 0.1 eV, is highest (0.16) at the upper end of that range. Within 1.5 eV of the Fermi level it is lowest (0.038) at −1.05 eV."]}, "run_times": {"this_property": ["Our DFT code, r²SCAN single point with density of states, 2 runs (14 atoms, 405 k-points, 2,048-point k-mesh for the density of states): 11 to 12 s each on 16 vCPUs (AMD EPYC).", "Of these, the runs added for the analysis of the shells (methods run: r²SCAN) used 2.9 vCPU-minutes.", "Of these, the runs added for the analysis of the Fermi level (methods run: r²SCAN) used 3.2 vCPU-minutes.", "A calculation may also rest on runs that weren't added for it."]}}